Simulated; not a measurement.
{"formula": "Lu(SeO3)F", "space_group": "P2_1/m", "property": "point defect", "of": {"defect": "O vacancy", "site": ["O", "2e", 0.0809, 0.25, 0.4732]}, "method": {"name": "r²SCAN supercell at one k-point, searched from several starting structures in PBEsol, corrected for its size, and set against HSE06's band edges", "program": "VASP 6.6.1, with our DFT code for the band edges and the permittivity, and pydefect 0.10.1 for the correction", "known_error": "Seven anion vacancies' levels were 0.6 eV from measured ones on average; formation energies were 0.5 eV off for Schottky and Frenkel pairs, nearly all in halides, and a like calculation of neutral oxygen vacancies was 0.8 eV off."}, "notes": ["Charges from +2 to −2 were calculated, in a supercell of 48 atoms whose images lie 9.5 Å apart. There, at one mean-value k-point, away from Γ, VASP relaxed twelve defect structures with PBEsol, and then, with r²SCAN, the best at each charge that the defect held. A relaxation stops, often at its first step in the second functional, once it is predicted to gain under 4 meV more in the first or 8 meV in the second, and that gain is counted. One that runs out of steps may have up to 50 meV left. The size correction (after Kumagai and Oba) uses a static permittivity of 4.9 to 10.1 by axis. Of two sites it is on the one that is lowest at a charge of +2, by 0.38 eV in PBEsol. Its other charges were started only there, and on another site its levels may differ.", "The remaining notes are on the crystal's structure and ground state.", "The gap in r²SCAN is typically 20 to 30% too narrow, by our tests."], "caution": "Some of these results are doubtful; see the notes after them.", "structure": {"cell": {"a": 4.304, "b": 6.89, "c": 6.485, "beta": 95.08}, "sites": [["Lu", "2e", 0.0382, 0.25, 0.129], ["Se", "2e", 0.8181, 0.25, 0.6472], ["O", "2e", 0.0809, 0.25, 0.4732], ["O", "4f", 0.0499, 0.5725, 0.1796], ["F", "2e", 0.5372, 0.25, 0.1368]], "relaxed_in": "r²SCAN", "starting_structure": "a calculated one from the Materials Project"}, "values": {"host_band_gap_eV": 5.41, "stable_charges": [2, 1, 0], "further_charges_may_be_stable": true, "transition_levels": [{"charges": "+2/+1", "above_valence_band_eV": 1.27, "below_conduction_band_eV": 4.14}, {"charges": "+1/0", "above_valence_band_eV": 2.08, "below_conduction_band_eV": 3.33}], "formation_energy_with_fermi_level_at_valence_band_top_eV": {"+2": -1.67, "+1": -0.4, "0": 1.68}, "formation_energy_with_fermi_level_in_mid_gap_eV": 1.68, "growth_for_these_energies": {"favours_the_defect": "most", "chemical_potentials_from_elements_at_0_K_eV": {"O": -1.36}, "in_equilibrium_with": ["elemental Se", "solid LuF₃ (structure by analogy)", "solid Lu₃(SeO₃)₄F", "solid Lu₃O₂F₅ from the Materials Project"]}, "opposite_growth": {"chemical_potentials_from_elements_at_0_K_eV": {"O": -1.1}, "in_equilibrium_with": ["O₂ gas at 1000 K and 1 bar"], "adds_to_formation_energy_eV": 0.26}, "unpaired_electrons": {"+2": 0, "+1": 1, "0": 0}, "capture_of_a_carrier": {"charge_before": 1, "captures": "electron", "zero_phonon_line_eV": 3.33, "relaxation_energy_eV": 1.11, "mean_phonon_energy_meV": 68, "huang_rhys_factor": 16.3, "classical_barrier_to_nonradiative_capture_eV": 1.11, "emission_peak_if_radiative_eV": 2.22, "emission_width_at_300_K_eV": 0.7}}, "ground_state": {"method": "r²SCAN", "program": "our DFT code", "energy_above_hull_meV_per_atom": 2, "magnetic_order": "none"}, "notes_on_the_results": {"notes": ["Aligned by the mean electrostatic potential, HSE06's valence-band top lies 0.61 eV below r²SCAN's, and its conduction-band bottom 0.48 eV above r²SCAN's, whose gap is 4.32 eV with the supercell's settings. Unless it is said below, a deep level stays put while those edges move, so its depth changes by that edge's shift.", "At a charge of +2, one O atom nearby moves 1.1 Å towards the site, and then has 2 Se at 1.82 to 1.92 Å. At a charge of +1, with one unpaired electron and 52% of the atoms' spin on one Se, its nearest Se (at first 1.67 Å away) moves about 0.05 Å outwards. At a charge of 0, its nearest Se (at first 1.67 Å away) moves about 0.2 Å inwards. At a charge of −2, one Se atom nearby moves 1.8 Å, into the empty site, and then has 1 O at 1.85 Å.", "These energies put the crystal 2 meV per atom above its competing phases of other formulas, which is within the functional's error, so it is taken as level with them, which narrows the chemical potentials' range or fixes them.", "At a charge of +1 the defect can capture an electron from the conduction-band bottom, which frees 3.33 eV. The atoms then move, by 3.9 amu^½ Å in mass-weighted distance, and give 1.11 eV to phonons, so the emission peaks at 2.22 eV. Of that relaxation, 0.45 eV is the correction for the cell's size, mostly for the ions' polarisation beyond it. The motion and its forces are only those within the cell. By the forces that set off that motion, the phonons' mean energy is 68 meV, and so the Huang–Rhys factor is 16. That makes the band 0.65 eV wide at half its height in the cold, and 0.70 eV at 300 K. The two states' parabolas cross 1.1 eV up, which is the classical barrier to capture without light. Any error in HSE06's gap passes into these energies. Stiff modes rule the phonons' mean energy, so the Huang–Rhys factor is a lower bound. The electron is taken from its band's edge, though by this method it first traps itself in this crystal, by 1.26 eV, which would lower the zero-phonon line by as much. In our tests in GaN, this method's emission peaks were 0.15 to 0.9 eV too low.", "At a charge of −2, but for the move of the conduction-band bottom to HSE06's, electrons are bound hardly more deeply than in the perfect crystal, if at all, and may lie on the host. So that charge isn't counted. Whether a charge more negative than 0 is stable isn't known, since that turns on an energy that this method can't give.", "These numbers aren't settled, and are only for information. With the Fermi level at the valence-band top, the formation energy came out at 6.21 eV at a charge of −1 and 10.38 eV at −2. Counted from the valence-band top, the runs put the level (0/−2) at 4.35 eV.", "F₂ and O₂ are taken as no richer than at 1000 K and 1 bar, and all else is at 0 K. With the Fermi level less than 0.84 eV above the valence-band top its energy is below zero, so it would form until it had pushed the Fermi level back.", "Only the nearest neighbours are listed, so longer bonds may be left out. HSE06 often makes so wide a gap too narrow, by a few tenths of an eV or, in the widest, by over 2 eV, so levels may lie further from one edge or both than is given, and one just inside the true gap may be missed. The edges' error also passes into the formation energies of charged states, and of those with a shallow or localised carrier.", "Another form of this crystal is 1 meV per atom lower, so this one may be unstable to a distortion that this supercell can't hold."]}, "run_times": {"this_property": ["Our DFT code, r²SCAN single point (12 atoms, 48 k-points): 7 s on 4 vCPUs (AMD EPYC).", "Our DFT code, HSE06 single point with band energies (12 atoms, 36 k-points, bands at 2 k-points): 46 s on 16 vCPUs (Intel Xeon).", "Our DFT code, r²SCAN single point with band energies (12 atoms, 112 k-points, bands at 4 k-points): 7 s on 4 vCPUs (AMD EPYC).", "Our DFT code, r²SCAN DFPT Γ-point phonons, permittivity and Born charges with their ground state (12 atoms, 48 k-points, further k-points of its own for the field's response): 30 s on 16 vCPUs (AMD EPYC).", "pydefect, finite-size charge corrections, 14 runs: 2 to 3 s each on 4 vCPUs, summing to 32 s.", "Its runs, timed or not, include those on the perfect crystal, and any on an element, but not those behind its hull of competing phases."]}}